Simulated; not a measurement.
{"formula": "Ti3Ta2Nb3", "space_group": "Immm", "property": "magnetic ground state among collinear orders", "method": {"name": "r²SCAN", "program": "dft", "known_error": "On metals with no moment on V to Ni or in an f shell in our tests, it told rightly whether a magnet has a net moment or is an antiferromagnet in 4 of 7, gave moments to 7 of 18 that have no magnetic order, and made weak magnets' moments several times too large. Its competing phases and elements may have used any of our builds. Put on one zero, their energies agreed within 0.13 meV per atom in nine of ten, but about one magnetic run in fifty ended in another state."}, "notes": ["The moments are spins alone, and a site's is that within a sphere whose radius is about 0.4 of its atom's shortest bond.", "A label such as Ti1 counts that element's sites, in the structure's order.", "The values with spin–orbit coupling rest on a further run, with no atom moved and the spins started along c. All the others leave it out.", "r²SCAN can give a metal moments that are too large, or that the real one lacks, and can choose the wrong order."], "caution": "Some of these results are doubtful; see the notes after them.", "structure": {"cell": {"a": 3.316, "b": 4.675, "c": 18.379}, "sites": [["Ti", "2a", 0, 0, 0], ["Ti", "4j", 0.5, 0, 0.3735], ["Ta", "4i", 0, 0, 0.2471], ["Nb", "2c", 0.5, 0.5, 0], ["Nb", "4j", 0.5, 0, 0.1244]], "relaxed_in": "r²SCAN", "starting_structure": "a calculated one from the Alexandria database"}, "values": {"magnetic_order": "antiferromagnetic", "kind_of_order_is_decided_in_this_method": true, "net_moment_μB_per_formula_unit": 0.0, "site_moments_μB": {"Ti1": [0.92, -0.92], "Ti2": [0.76, -0.76], "Ta": [0.14, -0.14]}, "with_spin_orbit": {"sizes_of_spin_moments_μB": {"Ti": {"from": 0.76, "to": 0.92}}}, "without_it_on_the_same_k_points": {"sizes_of_spin_moments_μB": {"Ti": {"from": 0.77, "to": 0.93}}}, "list_of_orders": [{"order": "the ground state's order (spins opposed in all of the Ti1–Ti2 pairs at 3.30 Å, all of the Ti1–Ti1 pairs at 3.30 Å and half of the Ti2–Ti2 pairs at 5.33 Å)", "energy_meV_per_magnetic_atom": -15.0}, {"order": "parallel spins (0.2 to 0.6 μB on Ti and 0.2 μB on Nb)", "energy_meV_per_magnetic_atom": 0}, {"order": "spins opposed in none of the Ti1–Ti2 pairs at 3.30 Å, none of the Ti1–Ti1 pairs at 3.30 Å and all of the Ti2–Ti2 pairs at 5.33 Å (0.3 to 0.6 μB on Ti and 0.3 μB on Nb)", "energy_meV_per_magnetic_atom": 1.4}]}, "ground_state": {"method": "r²SCAN", "program": "dft", "energy_above_hull_meV_per_atom": 79}, "notes_on_the_results": {"notes": ["By their coarse meshes of k-points, the list's energies can be several meV off.", "Spins are opposed in all of the Ti1–Ti2 pairs at 3.30 Å and in all of the Ti1–Ti1 pairs at 3.32 Å.", "This is the lowest state found from 15 collinear starts. The list's distances and energies, per Ti, are from rougher runs with fewer k-points, on the structure relaxed from parallel spins. With the two compared states relaxed and with the full k-points, this state lies 22 meV per Ti below parallel spins. The list leaves out further states, from +5.7 up.", "In its magnetic order, a distortion strains the crystal by up to 1.1%, which is averaged out in the structure that is given."]}}